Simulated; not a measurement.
{"formula": "HfNiRhAl", "space_group": "F-43m", "property": "orbital make-up of the electronic states", "method": {"name": "r²SCAN, with Löwdin's projections of the states", "program": "our DFT code", "known_error": "In our tests on 61 crystals, our DFT code and VASP agreed within 0.05 eV on a centre and 1 point on a share nine times in ten, but another choice of orbitals often changes a share by 10 to 60% of itself, and typically moves a centre by 0.1 eV, or by 0.3 for an early metal's d and 0.7 for a metal's p."}, "notes": ["Our DFT code projects the states on free atoms' orbitals, made orthogonal by Löwdin's method, and our own script averages over energy, so counts and shares are approximate.", "A shell's centre is the mean energy of the middle 80% of its filled states, over all its element's atoms, and its marks are the means around their 10% and 90% points. Its count includes its share of the bonds, so a formally empty shell has one too.", "Energies are from the Fermi level, and states are counted down to −12 eV, or −17 for Hf 5d and Al 3p. A shell may have gaps between its marks, so its centre is a mean and needn't be a level. Weight in a distant band can pull a mark far out, and the centre too.", "Densities of states are of both spins, and are converged to about 5%, except beside narrow peaks and in dips. Those at the Fermi level are averaged over about 0.1 eV, so beside a steep edge they take in its tail.", "The rest of the states lies in shells that aren't named, such as most elements' outer s, or in no orbital, as between the atoms. Most metals' empty p shells aren't projected on, so their neighbours' counts and shares take in part of that weight.", "These states are calculated without spin–orbit coupling, which would split Hf 5d."], "caution": "The crystal's structure or ground state is in some doubt; see the notes after the results.", "values": {"filled_shells": {"Hf 5d": {"electrons_per_atom": 3.0, "centre_eV": -3.21, "lower_mark_eV": -6.0, "upper_mark_eV": -0.7}, "Ni 3d": {"electrons_per_atom": 8.8, "centre_eV": -2.38, "lower_mark_eV": -3.8, "upper_mark_eV": -1.2}, "Rh 4d": {"electrons_per_atom": 8.3, "centre_eV": -3.3, "lower_mark_eV": -4.9, "upper_mark_eV": -1.6}, "Al 3p": {"electrons_per_atom": 2.4, "centre_eV": -3.53, "lower_mark_eV": -6.1, "upper_mark_eV": -0.7}}, "states_at_the_fermi_level_per_eV_per_atom": 0.31, "mean_states_per_eV_per_atom_in_ranges_from_the_fermi_level": {"−1.5 to 0 eV": 0.48, "−0.3 to 0 eV": 0.54, "0 to 0.3 eV": 0.34, "0 to 1.5 eV": 0.43}, "shares_at_the_fermi_level_percent": {"Rh 4d": 28, "Ni 3d": 26, "Hf 5d": 23, "Al 3p": 14, "the rest": 10}, "states_at_the_fermi_level_per_eV_per_atom_of_its_element": {"Hf 5d": 0.29, "Ni 3d": 0.33, "Rh 4d": 0.35, "Al 3p": 0.17}}, "structure": {"cell": {"a": 6.173}, "sites": [["Hf", "4a", 0, 0, 0], ["Ni", "4c", 0.25, 0.25, 0.25], ["Rh", "4d", 0.75, 0.75, 0.75], ["Al", "4b", 0.5, 0.5, 0.5]], "relaxed_in": "r²SCAN", "starting_structure": "a calculated one from the Open Quantum Materials Database"}, "ground_state": {"method": "r²SCAN", "program": "our DFT code", "energy_above_hull_meV_per_atom": 54, "magnetic_order": "antiferromagnetic"}, "notes_on_the_results": {"notes": ["Within 1.5 eV of the Fermi level the density of states, per eV and atom and averaged over about 0.1 eV, is highest (0.92) at −0.45 eV. It stays above half of that from −0.68 to −0.12 eV. Within 1.5 eV of the Fermi level it is lowest (0.098) at −0.90 eV.", "The remaining notes are on the crystal's structure and ground state.", "Only some starts reach its moments, and DFT often gives such a metal moments that the real one lacks, so this one's may not be real."]}, "run_times": {"this_property": ["Our DFT code, r²SCAN single point with density of states (8 atoms, 10×10×10 k-mesh, 18×18×18 k-mesh for the density of states, spin-polarised): 1.8 min on 16 vCPUs (AMD EPYC)."]}}